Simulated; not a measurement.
{"formula": "Tm2CoIn8", "space_group": "P4/mmm", "property": "magnetic ground state among collinear orders", "method": {"name": "r²SCAN", "program": "our DFT code", "known_error": "On metals of V to Ni other than oxides and halides in our tests, it told rightly whether a magnet has a net moment or is an antiferromagnet in 82 of 96, made strong magnets' net moments 14% too large on average, and gave moments to 13 of 22 that have no magnetic order. Its competing phases and elements may have used any of our builds. Put on one zero, their energies agreed within 0.13 meV per atom in nine of ten, but about one magnetic run in fifty ended in another state."}, "notes": ["The moments are spins alone, and a site's is that within a sphere whose radius is about 0.4 of its atom's shortest bond.", "Tm is calculated as trivalent, with its 4f electrons held in the core, so their moment and levels are left out. Its PAW file is pslibrary's, regenerated with an added f projector that was set by agreement with VASP.", "Plain r²SCAN's moments in the antiferromagnetic metals that we tested were about right where the measured ones are large, but 1 to 2 μB too high where those are about 2 μB or less. Plain r²SCAN also gives moments, small or large, to many metals that have no magnetic order."], "caution": "Some of these results are doubtful; see the notes after them.", "structure": {"cell": {"a": 4.536, "c": 12}, "sites": [["Tm", "2g", 0, 0, 0.3072], ["Co", "1a", 0, 0, 0], ["In", "2e", 0, 0.5, 0.5], ["In", "2h", 0.5, 0.5, 0.3067], ["In", "4i", 0, 0.5, 0.1197]], "relaxed_in": "r²SCAN", "starting_structure": "a calculated one from the Materials Project"}, "values": {"magnetic_order_without_4f_moments": "antiferromagnetic", "kind_of_order_is_decided_in_this_method": false, "net_moment_without_4f_moments_μB_per_formula_unit": 0.0, "site_moments_without_4f_moments_μB": {"Co": [0.37, -0.37]}, "list_of_orders": [{"order": "the ground state's order (spins opposed in half of the Co–Co pairs at 4.54 Å and all at 12.00 Å)", "energy_meV_per_magnetic_atom": -4.5}, {"order": "spins opposed in all of the Co–Co pairs at 4.54 Å and none at 12.00 Å (0.5 μB on Co)", "energy_meV_per_magnetic_atom": -1.2}, {"order": "spins opposed in all of the Co–Co pairs at 4.54 Å and all at 12.00 Å", "energy_meV_per_magnetic_atom": -0.5}, {"order": "no moments", "energy_meV_per_magnetic_atom": 0}]}, "ground_state": {"method": "r²SCAN", "program": "our DFT code", "energy_above_hull_meV_per_atom": 0}, "notes_on_the_results": {"notes": ["By their coarse meshes of k-points, the list's energies can be several meV off.", "The magnetic order is undecided, since the lowest states are too close to rank with confidence. The values are for one of them. Spins are opposed in half of the Co–Co pairs at 4.54 Å and in all at 6.42 Å. The spins form alternating (101) layers, 4.2 Å apart. Only some starts reach its moments, and DFT often gives such a metal moments that the real one lacks, so this one's may not be real. In the real crystal, ordered 4f spins can induce such weak moments, and set their order.", "This is the lowest state found from eight collinear starts. The list's distances and energies, per Co, are from rougher runs with fewer k-points, on the structure relaxed from parallel spins. With the full k-points, and relaxed only where that promised a gain, this state lies 0.7 meV per Co below the state without moments. Relaxing this order promised next to no gain, so its structure is the one to which the parallel start relaxed."]}}